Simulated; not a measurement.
{"material": "amorphous SiO₂/largely crystalline HfO₂ with an oxide layer of 50% Sc and 50% Y", "family": "dipole layers between amorphous silica and largely crystalline hafnia", "design": {"dopant": "Y", "codopant": "Sc", "share": 50}, "added_cations_1e14_per_cm2": {"Sc": 3.63, "Y": 3.63}, "method": "Learned potentials made this structure. NEP89 quenched the two films, and PET-MAD relaxed them, and then, with every mass set to 25 u, melted the middle of the stack at 5000 K, held it at 3200 K for 4.5 ps, cooled it to 1400 K in 9 ps and then to 100 K, and relaxed it. r²SCAN at 500 eV (PAW, Γ point, dipole correction) then relaxed it for up to 12 steps, towards 0.12 eV/Å. Atoms tagged 0 stayed where the potentials put them, and those tagged 2 moved as one body. The undoped stacks' and crystalline oxides' values were calculated beforehand in the DFT code, with the same PAW files. A threshold shift is the vacuum step of a blank, which is the same stack with a layer of HfO₂, less this stack's.", "check_against_measurements": "This method missed its check: for six elements, differences between mean shifts were 0.32 V off, where 0.25 was allowed and predicting no change gives 0.44. That supports a large change's direction, and not its size. The other quantities are unchecked. Measured with Sc alone, in other stacks: −0.05 V for a whole film of its oxide, with fixed charge taken out (Adachi et al., ECS Transactions 11(4), 157, 2007). Measured with Y alone, in other stacks: −0.14 V for 0.1 nm of its oxide, and −0.22 V for 0.7 nm (Zheng et al., IEEE Transactions on Electron Devices, 2022).", "limits": "There is no silicon channel, gate metal or fixed charge, and the layer was put at the interface by hand. The potentials have no explicit long-range electrostatics. PET-MAD's energies favour large dipoles more than r²SCAN's do, so it probably exaggerates differences between layers. The slab's free faces can set its gap. The melt's height is fixed by an assumed volume for each oxide, which the added thickness mostly repeats.", "note": "This is one small glass. Its step scatters from glass to glass by 0.6 to 1.2 V, depending on the layer, so only the mean of many is a prediction. A state's shares are as the DFT code divides it among the atoms, and another division would give other shares.", "zero_of_the_shifts": "The blank only adds HfO₂ to HfO₂, which should shift nothing, yet its vacuum step lies 0.26 ± 0.05 V from that of the stack with no layer, for an unknown cause. So the zero of these shifts is unsure by about that much, and those from the blank were mostly more negative than the measured ones.", "threshold_shift_of_all_cells_V": {"mean": -0.287, "standard_error": 0.081, "cells": 128, "mean_from_the_stack_with_no_layer": -0.023}, "r2SCAN": {"vacuum_step_hafnia_less_silica_eV": -0.733, "slab_gap_eV": 4.096, "highest_filled_state_shares": {"Si": 0.0, "O": 0.95, "Hf": 0.03, "Sc": 0.02, "Y": 0.0}, "lowest_empty_state_shares": {"Si": 0.01, "O": 0.45, "Hf": 0.47, "Sc": 0.06, "Y": 0.01}, "threshold_shift_V": -1.349, "largest_force_left_eV_per_angstrom": 0.08, "dopants": {"Sc": {"effective_coordination_number": 3.83, "oxygen_bond_angstrom": 1.99, "share_of_its_oxygens_on_Si": 0.47, "share_of_its_oxygens_on_Hf": 0.67}, "Y": {"effective_coordination_number": 4.85, "oxygen_bond_angstrom": 2.238, "share_of_its_oxygens_on_Si": 0.5, "share_of_its_oxygens_on_Hf": 0.83}}, "Si_O_Si_bridges": 39, "oxygens_on_one_Si": 18, "O_O_bonds": 0}, "structure_from_the_learned_potentials": {"cell_angstrom": [10.5, 10.5, 29.0], "elements": "Si Si Si O O Si O Si O O O O O Si O Si O Si O O O Si O O Si O O O O O Si Si Si O Si Si O Si O O O O Si O Si O O O O O Si Si O O O Si Si O O O Si O O Si O O O O O O O O Hf O O O Hf O O O O O O O O O O O Hf Hf O O O O Hf O Hf Hf Hf Hf Hf O O O O Hf O Hf O Hf Hf O O O O Hf O O Hf O Hf Hf Hf O O Hf Hf O Hf Hf O O O O Hf O O O O O O O O O O O Sc Y Y O O O Y O O O Sc O Sc Sc Y O O O", "tags": "10000010011110101010001000001111110011000001101000111111111011110110100012221221221222211111122111212121121212221121112221122111221221211122122111111111111111111111", "positions_angstrom": [[3.713, 7.91, 11.297], [4.351, 6.326, 8.792], [2.448, 8.462, 7.943], [2.838, 4.144, 6.103], [7.627, 9.33, 5.245], [5.653, 1.527, 7.692], [5.192, 0.728, 9.016], [7.677, 0.293, 5.94], [6.146, 0.677, 6.373], [0.8, 6.489, 10.098], [9.332, 7.648, 14.371], [3.864, 6.484, 10.379], [4.291, 4.724, 16.461], [7.079, 5.138, 6.045], [8.76, 0.298, 12.117], [1.261, 4.443, 6.353], [2.186, 3.362, 15.485], [0.442, 7.311, 6.294], [4.261, 9.292, 10.649], [1.574, 8.473, 6.56], [0.241, 3.421, 5.552], [9.214, 2.897, 5.868], [4.599, 7.505, 12.572], [8.537, 1.519, 5.209], [8.112, 7.9, 5.875], [5.745, 7.101, 8.634], [7.882, 7.853, 7.496], [10.353, 6.924, 7.744], [9.532, 4.866, 9.634], [0.598, 1.15, 11.425], [0.905, 8.081, 10.496], [9.821, 0.263, 10.92], [8.334, 6.981, 13.293], [9.214, 6.379, 12.036], [7.291, 6.694, 8.485], [4.309, 4.074, 6.781], [5.154, 9.784, 13.783], [7.523, 0.408, 17.369], [3.362, 9.729, 8.291], [4.557, 2.524, 7.094], [8.149, 4.062, 5.484], [8.451, 0.153, 7.357], [8.473, 1.536, 8.226], [10.238, 9.153, 10.88], [3.893, 10.49, 9.586], [7.405, 5.312, 7.637], [1.401, 8.702, 9.12], [3.285, 7.091, 7.857], [7.002, 2.208, 8.296], [9.685, 7.836, 5.441], [5.731, 8.3, 13.493], [8.572, 5.515, 10.802], [7.854, 6.711, 9.96], [3.045, 5.284, 14.059], [8.093, 0.151, 14.6], [8.079, 1.114, 13.341], [2.146, 1.657, 11.534], [9.173, 1.008, 9.623], [2.91, 1.129, 10.183], [4.376, 4.826, 8.216], [2.858, 4.889, 15.648], [7.19, 8.087, 12.816], [2.924, 1.034, 12.777], [0.188, 5.656, 8.805], [0.984, 4.418, 7.972], [2.033, 3.276, 11.878], [4.989, 3.608, 12.664], [9.368, 2.627, 7.466], [2.123, 8.078, 11.6], [7.318, 6.586, 5.311], [1.026, 5.926, 5.715], [5.529, 4.662, 5.856], [9.536, 9.68, 19.276], [3.74, 6.363, 21.969], [6.228, 1.116, 23.728], [3.741, 9.862, 21.97], [5.366, 2.777, 16.557], [6.27, 6.363, 21.771], [1.023, 6.359, 21.792], [4.47, 4.75, 20.118], [6.227, 4.614, 23.725], [3.428, 1.109, 23.789], [6.61, 1.665, 12.906], [8.668, 8.11, 23.791], [0.982, 4.609, 23.748], [6.228, 8.119, 23.721], [8.997, 2.856, 21.976], [8.782, 2.607, 13.512], [7.119, 2.509, 19.759], [2.189, 8.203, 17.353], [4.211, 7.669, 17.186], [10.112, 4.692, 20.222], [6.201, 9.918, 17.333], [6.27, 9.87, 21.767], [2.279, 6.36, 23.372], [7.501, 0.637, 19.07], [1.076, 5.982, 19.669], [6.964, 3.789, 13.211], [10.115, 1.107, 22.271], [0.335, 2.747, 19.419], [7.52, 9.861, 23.356], [8.384, 6.359, 16.721], [1.024, 9.861, 21.79], [5.789, 3.197, 18.544], [1.981, 4.172, 19.279], [2.279, 2.858, 23.371], [1.002, 9.496, 18.55], [10.112, 4.607, 22.274], [7.137, 1.776, 16.69], [7.52, 6.36, 23.358], [2.279, 9.86, 23.372], [8.997, 9.858, 21.974], [7.747, 8.634, 19.246], [0.78, 2.003, 17.658], [6.272, 2.859, 21.768], [3.705, 2.916, 19.482], [3.869, 9.813, 18.87], [10.089, 0.937, 20.17], [7.52, 2.857, 23.357], [3.428, 8.11, 23.788], [4.859, 4.612, 22.252], [10.244, 6.379, 15.962], [4.575, 6.509, 19.002], [1.024, 2.854, 21.789], [3.743, 2.861, 21.972], [5.78, 9.788, 19.463], [2.154, 1.458, 16.37], [0.644, 8.222, 16.075], [4.858, 8.114, 22.25], [4.86, 1.112, 22.251], [5.138, 1.234, 20.175], [0.983, 8.111, 23.748], [8.666, 4.607, 23.789], [5.137, 7.996, 20.165], [10.113, 8.11, 22.274], [6.325, 6.053, 18.27], [2.255, 1.592, 19.931], [8.78, 3.058, 19.018], [0.984, 1.112, 23.748], [8.67, 1.106, 23.79], [2.797, 9.897, 16.312], [8.998, 6.359, 21.979], [3.426, 4.611, 23.786], [2.588, 7.197, 19.172], [8.983, 10.189, 17.242], [7.439, 5.74, 13.872], [3.48, 4.692, 12.314], [0.485, 3.087, 13.926], [9.949, 9.806, 15.221], [1.953, 6.028, 16.381], [0.703, 1.102, 14.949], [7.597, 4.406, 11.389], [6.356, 5.936, 16.019], [6.348, 3.832, 15.159], [4.448, 1.348, 15.427], [3.602, 2.296, 17.619], [4.721, 1.23, 13.485], [10.336, 4.854, 14.763], [2.301, 10.167, 19.955], [4.738, 9.387, 16.011], [8.363, 6.546, 18.953], [0.005, 6.393, 18.085], [5.678, 7.745, 15.005], [10.125, 7.944, 20.178]]}, "structure_after_r2SCAN": {"cell_angstrom": [10.5, 10.5, 29.0], "elements": "Si Si Si O O Si O Si O O O O O Si O Si O Si O O O Si O O Si O O O O O Si Si Si O Si Si O Si O O O O Si O Si O O O O O Si Si O O O Si Si O O O Si O O Si O O O O O O O O Hf O O O Hf O O O O O O O O O O O Hf Hf O O O O Hf O Hf Hf Hf Hf Hf O O O O Hf O Hf O Hf Hf O O O O Hf O O Hf O Hf Hf Hf O O Hf Hf O Hf Hf O O O O Hf O O O O O O O O O O O Sc Y Y O O O Y O O O Sc O Sc Sc Y O O O", "tags": "10000010011110101010001000001111110011000001101000111111111011110110100012221221221222211111122111212121121212221121112221122111221221211122122111111111111111111111", "positions_angstrom": [[3.693, 7.864, 11.289], [4.351, 6.326, 8.792], [2.448, 8.462, 7.943], [2.838, 4.144, 6.103], [7.627, 9.33, 5.245], [5.653, 1.527, 7.692], [5.188, 0.721, 9.014], [7.677, 0.293, 5.94], [6.146, 0.677, 6.373], [0.793, 6.446, 10.091], [9.349, 7.345, 14.454], [3.84, 6.485, 10.343], [4.215, 4.319, 16.796], [7.079, 5.138, 6.045], [8.624, 0.205, 11.955], [1.261, 4.443, 6.353], [2.134, 3.036, 15.629], [0.442, 7.311, 6.294], [4.253, 9.254, 10.65], [1.574, 8.473, 6.56], [0.241, 3.421, 5.552], [9.214, 2.897, 5.868], [4.576, 7.398, 12.543], [8.537, 1.519, 5.209], [8.112, 7.9, 5.875], [5.745, 7.101, 8.634], [7.882, 7.853, 7.496], [10.353, 6.924, 7.744], [9.531, 4.801, 9.627], [0.576, 1.002, 11.47], [0.9, 8.028, 10.495], [9.791, 0.178, 10.878], [8.346, 6.71, 13.368], [9.2, 6.189, 12.062], [7.291, 6.694, 8.485], [4.309, 4.074, 6.781], [5.236, 9.524, 13.93], [7.402, -0.166, 17.479], [3.362, 9.729, 8.291], [4.557, 2.524, 7.094], [8.149, 4.062, 5.484], [8.451, 0.153, 7.357], [8.473, 1.536, 8.226], [10.197, 9.064, 10.837], [3.898, 10.466, 9.594], [7.405, 5.312, 7.637], [1.428, 8.673, 9.142], [3.285, 7.091, 7.857], [7.002, 2.208, 8.296], [9.685, 7.836, 5.441], [5.744, 8.048, 13.515], [8.534, 5.367, 10.814], [7.823, 6.583, 9.974], [3.265, 4.948, 14.314], [8.276, -0.198, 14.505], [8.11, 0.849, 13.342], [2.142, 1.451, 11.597], [9.227, 0.995, 9.58], [2.888, 1.088, 10.18], [4.376, 4.826, 8.216], [2.856, 4.514, 15.848], [7.204, 7.811, 12.87], [2.954, 0.677, 12.726], [0.166, 5.632, 8.806], [0.984, 4.418, 7.972], [2.068, 3.033, 12.082], [5.038, 3.364, 12.692], [9.368, 2.627, 7.466], [2.105, 8.031, 11.615], [7.318, 6.586, 5.311], [1.026, 5.926, 5.715], [5.529, 4.662, 5.856], [9.419, 9.024, 19.348], [3.598, 5.652, 22.026], [6.085, 0.405, 23.785], [3.598, 9.151, 22.028], [5.368, 2.368, 16.659], [6.127, 5.652, 21.828], [0.88, 5.648, 21.85], [4.377, 4.076, 20.18], [6.084, 3.903, 23.783], [3.285, 0.398, 23.846], [6.61, 1.407, 13.055], [8.525, 7.399, 23.849], [0.839, 3.898, 23.806], [6.085, 7.408, 23.778], [8.854, 2.145, 22.034], [8.788, 2.349, 13.559], [7.121, 1.869, 19.881], [2.237, 7.744, 17.481], [4.265, 7.134, 17.183], [10.018, 3.985, 20.294], [6.104, 9.319, 17.417], [6.127, 9.159, 21.824], [2.136, 5.649, 23.429], [7.355, 0.009, 19.164], [0.96, 5.3, 19.709], [6.992, 3.533, 13.282], [9.972, 0.396, 22.329], [0.285, 2.078, 19.455], [7.378, 9.15, 23.413], [8.285, 6.116, 16.775], [0.881, 9.15, 21.848], [5.78, 2.539, 18.695], [1.895, 3.502, 19.363], [2.136, 2.147, 23.429], [0.903, 8.846, 18.72], [9.969, 3.896, 22.331], [6.994, 1.15, 16.705], [7.377, 5.649, 23.416], [2.136, 9.149, 23.43], [8.854, 9.147, 22.032], [7.606, 8.014, 19.334], [0.781, 1.382, 17.681], [6.129, 2.148, 21.826], [3.644, 2.23, 19.578], [3.664, 9.061, 18.888], [9.965, 0.27, 20.23], [7.377, 2.146, 23.415], [3.285, 7.399, 23.845], [4.716, 3.901, 22.31], [10.186, 5.998, 16.084], [4.483, 5.753, 18.977], [0.882, 2.143, 21.847], [3.6, 2.15, 22.03], [5.632, 9.069, 19.515], [2.198, 1.031, 16.355], [0.582, 7.811, 16.317], [4.715, 7.403, 22.307], [4.717, 0.401, 22.309], [4.948, 0.489, 20.234], [0.84, 7.4, 23.806], [8.523, 3.896, 23.847], [4.989, 7.269, 20.186], [9.97, 7.399, 22.331], [6.285, 5.374, 18.323], [2.137, 0.944, 19.979], [8.722, 2.362, 19.019], [0.841, 0.4, 23.806], [8.527, 0.395, 23.848], [2.793, 9.455, 16.332], [8.855, 5.648, 22.037], [3.284, 3.9, 23.844], [2.503, 6.456, 19.132], [8.87, 9.641, 17.334], [7.464, 5.452, 13.946], [3.514, 4.437, 12.516], [0.469, 2.76, 14.028], [10.007, 9.434, 15.354], [1.93, 5.686, 16.477], [0.754, 0.727, 14.939], [7.606, 4.223, 11.432], [6.289, 5.606, 16.087], [6.313, 3.506, 15.265], [4.307, 1.18, 15.4], [3.608, 1.756, 17.694], [4.721, 0.933, 13.522], [10.334, 4.558, 14.79], [2.184, 9.529, 20.087], [4.696, 8.842, 16.058], [8.275, 5.922, 19.002], [-0.153, 5.538, 18.117], [5.614, 7.339, 14.95], [9.982, 7.221, 20.202]]}, "run_times": ["melt and quench of 2 cells with the learned potential PET-MAD, 64 runs (164 atoms): 2,066 to 5,312 s each on 4 vCPUs (AMD EPYC, Intel Xeon).", "r²SCAN relaxation, 128 runs (164 atoms): 88 to 698 s each on 16 vCPUs (AMD EPYC, Intel Xeon).", "HSE06 single point, 4 runs (164 atoms): 453 to 908 s each on 16 vCPUs (AMD EPYC, Intel Xeon)."]}